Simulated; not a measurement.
{"formula": "NH4LuCl4", "space_group": "C2/c", "property": "refractive index and optical absorption", "method": {"name": "r²SCAN+rVV10 by independent particles, moved to HSE06's gap, without excitons, local fields, phonons or spin–orbit coupling", "program": "dft", "known_error": "In our tests on 54 crystals with direct gaps over 1.2 eV, it missed the refractive index measured below the gap by 3% on average, while Abbe numbers were about a quarter too high, and absorption near the edge was often only half the measured."}, "notes": ["Local fields would lower the index and the absorption most for light polarised perpendicular to its chains.", "The onsets rest on HSE06's gap, which is too narrow in such halides, and leave out excitons, which lower a real edge and so take back part of that error. In our tests on five, that gap lay from 1.5 eV under the measured edge of absorption to 0.3 above it.", "Coordinates of k are in the reciprocal axes of the conventional cell.", "The remaining notes are on the crystal's structure and ground state.", "The gap in r²SCAN+rVV10 is typically 20 to 30% too narrow, by our tests."], "structure": {"cell": {"a": 9.305, "b": 14.012, "c": 6.564, "beta": 123.58}, "sites": [["N", "4e", 0, 0.1332, 0.25], ["H", "8f", 0.0486, 0.1767, 0.4011], ["H", "8f", 0.098, 0.0924, 0.2701], ["Lu", "4e", 0, 0.5861, 0.25], ["Cl", "8f", 0.1634, 0.2909, 0.6864], ["Cl", "8f", 0.2026, 0.4571, 0.2128]], "relaxed_in": "r²SCAN+rVV10", "starting_structure": "a guess, made by putting other elements into another crystal's structure, and relaxing or resizing it with learned potentials"}, "values": {"refractive_index_at_long_wavelengths": 1.69, "electronic_permittivity": 2.85, "refractive_index_at_589_nm": 1.71, "refractive_index_at_589_nm_by_polarisation": {"at 58° from a": 1.69, "along b": 1.72, "at 25° from c": 1.72}, "birefringence_at_long_wavelengths": 0.031, "birefringence_at_589_nm": 0.034, "abbe_number": 44, "onset_of_direct_absorption_at_1_per_μm_eV": 6.47, "onset_above_band_gap_eV": 0.17, "onset_of_direct_absorption_at_10_per_μm_eV": 6.96, "direct_absorption_at_589_nm_per_μm": 0, "efficiency_of_an_ideal_solar_cell_0.5_μm_thick_by_direct_absorption_percent": 0.0}, "ground_state": {"method": "r²SCAN+rVV10", "program": "dft", "energy_above_hull_meV_per_atom": 5, "magnetic_order": "none"}, "notes_on_the_results": {"notes": ["Every transition is moved up by 0.97 eV, which makes the least direct gap 6.30 eV, as in HSE06. That is also its band gap.", "The transition across r²SCAN+rVV10's least direct gap, at the zone-boundary point k = (0, 1, 0), is forbidden or nearly so: its Kane energy 2|p|²/m is under 0.01 eV. The first transition at that point whose mean Kane energy is 1 eV or more lies 0.72 eV higher.", "Some polarisation reaches 1 per μm at 6.43 eV, and at 6.59 eV all of them do, a spread of 0.17 eV. The first polarisation lies at 21° from c and the last nearly perpendicular to the bc plane, 76° apart.", "Up to 13 eV, the mean ε₂, smoothed by 0.1 eV, has peaks of 3.7 at 7.5 eV and 4.4 at 10.1 eV."]}, "run_times": {"this_property": ["HSE06 single point with band energies (20 atoms, 16 k-points, bands at 3 k-points): 17 s on 16 vCPUs (Intel Xeon).", "r²SCAN+rVV10 single point with independent-particle optics (20 atoms, 48 k-points, 143 bands, k·p interpolation between the k-points): 46 s on 4 vCPUs (AMD EPYC).", "r²SCAN+rVV10 single point with independent-particle optics (20 atoms, 48 k-points, 1 k-point for the optics, 53 empty bands): 19 s on 16 vCPUs (Intel Xeon).", "Together these used 13 vCPU-minutes."]}}